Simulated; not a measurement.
{"material": "amorphous Zr₅₁Ti₃₉Hf₁₀ oxide", "nominal_atomic_percent": {"Hf": 3.33, "O": 66.67, "Ti": 13.0, "Zr": 17.0}, "how_its_cells_were_made": "The learned potential PET-MAD-S 1.6 cooled 6 melts of about 100 atoms (starting temperature 3600 to 4000 K) at 78 to 88 K/ps, with its pressure corrected to DFT's, to 45% of their starting temperature, and then to 300 K in a few ps. VASP, in r²SCAN+rVV10 without spin, then relaxed each glass's atoms and volume at 0 K. Springs kept the hot anions from pairing. So fast a quench leaves more disorder than a real glass has, and the composition may really crystallise or unmix.", "cell": "Number 1 of 6. One cell's values scatter about the glass's.", "atoms_in_the_cell": {"Hf": 3, "O": 66, "Ti": 13, "Zr": 17}, "structure": {"method": "A learned potential's quench, last relaxed in r²SCAN+rVV10 by our DFT code.", "cubic_cell_side_angstrom": 10.678, "positions_angstrom": {"Hf": [[2.05, 4.94, 7.4], [3.63, 4.07, 1.6], [5.14, 8.9, 8.91]], "O": [[2.0, 0.53, 10.6], [1.68, 6.45, 8.66], [4.85, 4.72, 0.13], [1.01, 3.01, 3.5], [8.24, 5.57, 10.37], [10.5, 2.02, 10.39], [0.91, 8.42, 0.42], [5.45, 6.91, 9.37], [1.91, 1.43, 7.74], [3.02, 4.18, 8.97], [6.97, 4.15, 6.03], [2.02, 3.55, 5.85], [10.33, 1.26, 2.18], [8.39, 3.34, 9.41], [1.21, 7.34, 3.11], [2.38, 10.13, 2.15], [5.6, 3.74, 2.32], [2.91, 9.17, 4.88], [8.99, 9.49, 4.72], [2.2, 6.07, 5.59], [7.51, 6.9, 6.79], [4.34, 0.04, 8.15], [9.6, 1.56, 7.85], [5.42, 0.29, 2.29], [5.98, 9.16, 4.17], [10.61, 5.05, 2.56], [1.66, 1.02, 5.27], [8.06, 4.67, 3.83], [0.58, 3.68, 8.24], [10.63, 10.06, 9.39], [1.91, 3.3, 0.78], [6.83, 5.92, 1.76], [3.49, 2.12, 2.38], [4.27, 0.86, 4.94], [10.39, 9.61, 2.65], [1.73, 9.27, 7.3], [10.22, 6.49, 5.02], [5.21, 2.43, 7.73], [8.64, 10.6, 0.09], [0.08, 5.03, 0.03], [2.95, 4.7, 3.46], [10.21, 4.05, 5.71], [7.19, 8.64, 9.3], [5.38, 6.05, 4.31], [3.28, 8.23, 9.55], [4.11, 7.85, 2.54], [9.64, 7.7, 9.07], [6.87, 0.16, 5.8], [5.49, 8.66, 6.99], [2.69, 5.91, 0.86], [7.35, 0.76, 8.43], [6.91, 8.75, 1.48], [5.36, 10.36, 10.49], [4.03, 1.99, 10.24], [7.84, 0.3, 2.77], [4.61, 3.61, 5.03], [9.16, 5.42, 7.83], [6.77, 1.95, 10.57], [6.42, 4.71, 8.72], [8.72, 9.53, 7.21], [8.59, 3.71, 1.42], [9.52, 1.28, 5.31], [4.16, 5.31, 6.98], [6.69, 2.1, 4.14], [9.41, 7.1, 1.87], [7.81, 7.26, 4.2]], "Ti": [[5.87, 0.44, 4.16], [8.37, 0.58, 6.75], [8.93, 9.3, 9.08], [6.32, 3.79, 4.01], [2.63, 8.64, 3.24], [6.94, 10.44, 1.16], [3.91, 5.37, 5.02], [9.42, 0.3, 3.59], [9.77, 4.53, 9.25], [8.67, 1.57, 9.61], [8.52, 5.42, 2.14], [5.4, 1.3, 9.12], [5.61, 4.09, 7.24]], "Zr": [[2.88, 2.37, 4.3], [0.89, 4.95, 4.39], [3.66, 6.07, 9.76], [7.11, 8.67, 5.8], [8.58, 5.46, 5.74], [1.28, 8.44, 8.97], [1.91, 2.36, 9.53], [6.81, 4.04, 0.17], [0.36, 2.23, 6.44], [6.05, 7.5, 2.89], [9.77, 7.95, 3.7], [0.74, 6.59, 1.2], [0.05, 3.17, 1.62], [7.51, 6.62, 8.84], [2.95, 10.55, 6.47], [3.75, 0.54, 1.1], [0.31, 10.48, 0.78]]}}, "density": {"method": "The volume that VASP's r²SCAN+rVV10 gave after the learned potential's quench.", "known_error": "It was 4% from the measured density (root mean square) in 45 oxide glasses and dense films.", "g_per_cm3": 5.13}, "thermal_conductivity": {"method": "Calculated by the harmonic theory of Allen and Feldman, in r²SCAN+rVV10 without spin, by our plane-wave PAW DFT code. That relaxed the cell's atoms again at its volume, to 0.003 eV/Å, and found its force constants by perturbation theory, at 500 eV and Γ. They were interpolated to 4×4×4 wavevectors, with the long-ranged forces of the Born charges. A mode's diffusivity sums its couplings to the others by the heat flux, and we gave that sum's delta function a Gaussian's standard deviation of 1.2 meV, which is four spacings of the lower half of the modes. The modes have Bose–Einstein statistics, and the structure is frozen at every temperature. Anharmonicity, the long free paths of sound waves, any electrons' heat and a film's interfaces are left out.", "known_error": "It usually reads low, and it failed its check on films. For about 55 bulk oxide glasses at room temperature, it gave a median 0.8 of the measured value, and 0.65 to 1.1 for eight in ten. About a quarter of those were measured as diffusivities, which we multiplied by our own heat capacities. For 19 oxide and nitride films the median was 0.8 too, but that range was 0.5 to 1.6, and it predicted the changes between one laboratory's films no better than assuming none. In–Zn and In–Ga–Zn oxides read 0.45 to 0.75, and no oxide of Hf or Zr could be checked. Other temperatures are nearly unchecked, and the cold values can be much lower still, as Si₃N₄'s was at 100 K.", "cautions": ["Some of these results are doubtful; see the notes after them."], "at_300_k_w_per_m_k": 1.02, "along_x_y_and_z_at_300_k_w_per_m_k": [1.01, 0.993, 1.05], "by_temperature_w_per_m_k": {"100 K": 0.469, "150 K": 0.677, "200 K": 0.829, "250 K": 0.938, "300 K": 1.02, "400 K": 1.12, "500 K": 1.17, "600 K": 1.2}, "notes_on_the_results": {"cautions": ["In this cell, some interpolated modes away from Γ are imaginary, and are left out."]}}, "dielectric_response": {"method": "Perturbation theory in r²SCAN+rVV10 by our DFT code, on a shifted 2×2×2 mesh, with the ions' part from the harmonic modes at Γ. One soft mode can dominate that part in a cell.", "known_error": "These weren't themselves checked against measurements. In 356 oxide cells both constants were a median 2% above those of a method in VASP, whose static constant erred by about 25% against measured oxides. That one was 1.6 to 1.8 times too high for five of nine films with much La or Zr, and only 0.4 to 0.6 of the four highest measured constants, those of Nb₂O₅, SrTa₂O₆, LaLuO₃ and a bismuth borate.", "electronic_dielectric_constant": 4.83, "static_dielectric_constant": 24.1, "mean_born_charges_e": {"Hf": 5.11, "O": -2.57, "Ti": 4.83, "Zr": 5.36}}, "run_times": ["r²SCAN+rVV10 relaxation, perturbation theory with a field and Allen–Feldman sums in our DFT code (99 atoms): 674 s on 16 vCPUs (AMD EPYC)."]}